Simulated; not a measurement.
{"formula": "Pb5As3O9Cl", "space_group": "P6_3/m", "property": "core-level shift in X-ray photoemission", "of": {"line": "As 3d", "reference": "arsenic, in space group 166"}, "method": {"name": "r²SCAN without spin–orbit coupling, with a core electron taken out of one atom in a supercell of 72 atoms, and the valence electrons relaxed (ΔSCF). Our own script subtracts the reference crystal's result", "program": "VASP 6.6.1, with our DFT code and pydefect 0.10.1 for a charged supercell's images", "known_error": "In our tests on 16 lines of oxides with a gap, 11 shifts were 0.4 to 1.5 eV above the measured ones, by 1.1 on average, and the others, which were Ti's and those of the narrow-gap Bi₂O₂Se, were up to 0.8 below them."}, "notes": ["The hole leaves the supercell charged. The screening part includes a correction of +0.37 eV for its periodic images, with the electrons' permittivity of 4.8 that our DFT code gives in r²SCAN.", "Where As is bonded to oxygen or fluorine, as here, its line is less sure than usual. In our tests on oxides, a second code's shifts differed from VASP's by 0.3 to 0.5 eV.", "Counted from the valence band's top, as the known error's measurements of such crystals are too, a shift tells as much of that top as of the atom's charge. Counted from the Fermi level, as most spectra are, the line would lie higher by up to that top's real distance from the conduction band. The top is r²SCAN's, whose error differs between kinds of state, so a small shift between two crystals with unlike tops may be the functional's.", "A positive shift is a higher binding energy than the reference's. The initial-state part is from the level's depth in the ground state, and the screening part is positive where the hole is screened less well than in the reference. Satellites, vibrations and surfaces are left out.", "The level's depth is from the crystal's own cell, and the screening part from two runs of the supercell with the same settings, with the hole and without. There the hole's atom is a species of its own, and the others may have softer PAW files.", "The reference was calculated at its measured structure.", "The remaining notes are on the crystal's structure and ground state.", "The gap in r²SCAN is typically 20 to 30% too narrow, by our tests.", "With spin–orbit coupling a gap in r²SCAN is usually too narrow, so it needn't be nearer the real one than the gap without."], "caution": "Some of these results are doubtful; see the notes after them.", "values": {"binding_energy_from_the_valence_band_top_eV": 41.57, "binding_energy_shift_eV": -0.13, "initial_state_part_eV": -1.48, "screening_part_eV": 1.35, "counted_from": "the valence band's top", "reference_counted_from": "the Fermi level"}, "structure": {"cell": {"a": 10.394, "c": 7.064}, "sites": [["Pb", "4f", "1/3", "2/3", 0.0105], ["Pb", "6h", 0.0387, 0.2666, 0.25], ["As", "6h", 0.0156, 0.6007, 0.25], ["O", "6h", 0.1493, 0.5365, 0.25], ["O", "12i", 0.0954, 0.7243, 0.0603], ["Cl", "2b", 0, 0, 0]], "relaxed_in": "r²SCAN", "starting_structure": "a measured one from the Crystallography Open Database"}, "ground_state": {"method": "r²SCAN", "program": "our DFT code", "energy_above_hull_meV_per_atom": 0, "magnetic_order": "none"}, "notes_on_the_results": {"notes": ["In the supercell of the reference, arsenic, the hole raises the Fermi level by 0.2 eV, so these energies may all be too low by up to that much.", "The remaining notes are on the crystal's structure and ground state.", "The ground state's band edges weren't searched for again with spin–orbit coupling, so its gap with that may be too wide."]}, "run_times": {"this_property": ["Our DFT code, r²SCAN DFPT permittivity and Born charges with their ground state (36 atoms, 36 k-points, further k-points of its own for the field's response): 50 s on 16 vCPUs (AMD EPYC).", "pydefect, image-charge correction: 2 s on 4 vCPUs (AMD EPYC).", "Its runs, timed or not, include those on its reference."]}}